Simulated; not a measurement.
{"series": "The size of Ga on a site of Al in metals", "what_changes": "the host", "about": "These values are gathered from the members' own records, and the series may have further members that aren't given here. A pair of members is compared in the methods that have both. The methods disagree on it if two put it in opposite orders, each by more than any stated margin, and it's otherwise too close to tell if one is within that margin. Signs are counted likewise. A percentage is null where the mean size is within the margin. Agreement between methods doesn't show that they're right.", "quantities": [{"quantity": "the relaxation volume, in Å³", "methods_and_checks": ["Plane-wave PAW DFT, from supercells' stresses, with each method on its own lattice. On about 4×4×4 k-points the main method (PBEsol, or RPBE in Fe, Co and Ni) missed 63 measured volumes of solutes and vacancies in elemental metals by just over 25% of their mean size on average, with every clear sign right, which narrowly fails a mark that was set beforehand. It was worst in iron and for both vacancies that were checked, whose contractions came out about twice the measured ones. No compound was checked. The series' departures from straight lines depend on the k-mesh, and are unsure."], "members": [{"member": "B2 NiAl", "PBEsol": 0.2, "r²SCAN": 0.3, "RPBE": 0.7}, {"member": "B2 RuAl", "PBEsol": 0.3, "r²SCAN": 0.3, "RPBE": 0.6}, {"member": "L1₂ Al3Sc", "PBEsol": -1.0, "r²SCAN": -0.8, "RPBE": -0.2}, {"member": "θ-phase CuAl2", "PBEsol": 0.4, "r²SCAN": 0.6, "RPBE": 1.1}], "agreement": {"margin": 0.7, "all methods": {"on_each_member's_sign": {"agree": 0, "disagree": 0, "too_close_to_tell": 4}, "on_each_pair's_order": {"agree": 3, "disagree": 0, "too_close_to_tell": 3}}, "r²SCAN against PBEsol": {"on_each_member's_sign": {"agree": 1, "disagree": 0, "too_close_to_tell": 3}, "on_each_pair's_order": {"agree": 3, "disagree": 0, "too_close_to_tell": 3}, "mean_difference": 0.125, "mean_absolute_difference_as_percent_of_the_mean_size": null, "mean_absolute_difference_in_changes_between_members_as_percent_of_their_mean_size": 16.3}, "RPBE against PBEsol": {"on_each_member's_sign": {"agree": 0, "disagree": 0, "too_close_to_tell": 4}, "on_each_pair's_order": {"agree": 3, "disagree": 0, "too_close_to_tell": 3}, "mean_difference": 0.575, "mean_absolute_difference_as_percent_of_the_mean_size": null, "mean_absolute_difference_in_changes_between_members_as_percent_of_their_mean_size": 39.5}}}]}